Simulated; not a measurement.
{"material": "amorphous SiO₂/largely crystalline HfO₂ with an oxide layer of 50% Ge and 50% La", "family": "dipole layers between amorphous silica and largely crystalline hafnia", "design": {"dopant": "Ge", "codopant": "La", "share": 50}, "added_cations_1e14_per_cm2": {"Ge": 3.63, "La": 3.63}, "method": "Learned potentials made this structure. NEP89 quenched the two films, and PET-MAD relaxed them, and then, with every mass set to 25 u, melted the middle of the stack at 5000 K, held it at 3200 K for 4.5 ps, cooled it to 1400 K in 9 ps and then to 100 K, and relaxed it. r²SCAN at 500 eV (PAW, Γ point, dipole correction) then relaxed it for up to 12 steps, towards 0.12 eV/Å. Atoms tagged 0 stayed where the potentials put them, and those tagged 2 moved as one body. The undoped stacks' and crystalline oxides' values were calculated beforehand in the DFT code, with the same PAW files. A threshold shift is the vacuum step of a blank, which is the same stack with a layer of HfO₂, less this stack's.", "check_against_measurements": "This method missed its check: for six elements, differences between mean shifts were 0.32 V off, where 0.25 was allowed and predicting no change gives 0.44. That supports a large change's direction, and not its size. The other quantities are unchecked. No measured shift was compared for Ge.", "limits": "There is no silicon channel, gate metal or fixed charge, and the layer was put at the interface by hand. The potentials have no explicit long-range electrostatics. PET-MAD's energies favour large dipoles more than r²SCAN's do, so it probably exaggerates differences between layers. The slab's free faces can set its gap. The melt's height is fixed by an assumed volume for each oxide, which the added thickness mostly repeats.", "note": "This is one small glass. Its step scatters from glass to glass by 0.6 to 1.2 V, depending on the layer, so only the mean of many is a prediction. A state's shares are as the DFT code divides it among the atoms, and another division would give other shares.", "zero_of_the_shifts": "The blank only adds HfO₂ to HfO₂, which should shift nothing, yet its vacuum step lies 0.26 ± 0.05 V from that of the stack with no layer, for an unknown cause. So the zero of these shifts is unsure by about that much, and those from the blank were mostly more negative than the measured ones.", "threshold_shift_of_all_cells_V": {"mean": -0.325, "standard_error": 0.071, "cells": 128, "mean_from_the_stack_with_no_layer": -0.06}, "r2SCAN": {"vacuum_step_hafnia_less_silica_eV": -1.833, "slab_gap_eV": 4.271, "highest_filled_state_shares": {"Si": 0.03, "O": 0.94, "Hf": 0.0, "Ge": 0.0, "La": 0.03}, "lowest_empty_state_shares": {"Si": 0.0, "O": 0.41, "Hf": 0.57, "Ge": 0.01, "La": 0.0}, "threshold_shift_V": 0.428, "largest_force_left_eV_per_angstrom": 0.069, "dopants": {"Ge": {"effective_coordination_number": 4.15, "oxygen_bond_angstrom": 1.777, "share_of_its_oxygens_on_Si": 0.06, "share_of_its_oxygens_on_Hf": 0.62}, "La": {"effective_coordination_number": 4.61, "oxygen_bond_angstrom": 2.377, "share_of_its_oxygens_on_Si": 0.42, "share_of_its_oxygens_on_Hf": 0.32}}, "Si_O_Si_bridges": 43, "oxygens_on_one_Si": 9, "O_O_bonds": 0}, "structure_from_the_learned_potentials": {"cell_angstrom": [10.5, 10.5, 29.0], "elements": "Si O Si O O Si Si O Si O O O O Si O Si O O O O Si O Si O O Si Si Si O O O O Si O O Si O O O Si O O O Si O Si O O O O O O O Si Si O O O O O O O Si Si Si O Si O O Si O O O Hf O O O Hf Hf O Hf O O O O O O O O O O Hf O O O Hf O O O Hf O O O O O Hf O O O Hf O Hf O Hf Hf O Hf O O O O O Hf Hf O Hf Hf O O O Hf O Hf Hf O O Hf O O O Hf O Hf Hf O Ge Ge O Ge O O O O O O La O O O O O O La La Ge La", "tags": "0000110001101111111110100001111010101101010011010100110011100000000011001221112122121221222111111121221122212212212212111222111122122112212221111111111111111111111111", "positions_angstrom": [[4.75, 7.036, 8.49], [2.42, 5.132, 5.745], [0.911, 1.338, 6.01], [9.968, 1.146, 5.24], [8.398, 0.842, 11.868], [7.096, 5.477, 9.076], [4.015, 5.354, 6.122], [6.361, 6.863, 8.7], [9.177, 10.267, 5.674], [10.139, 7.762, 9.592], [5.768, 0.735, 11.785], [8.077, 5.046, 7.843], [2.17, 3.992, 12.343], [4.324, 0.715, 10.934], [5.993, 4.299, 9.438], [4.022, 8.014, 15.473], [3.184, 4.376, 9.995], [0.194, 5.633, 15.09], [4.582, 0.803, 9.335], [2.026, 8.853, 9.374], [1.834, 4.777, 9.199], [4.184, 5.686, 7.731], [3.016, 8.419, 10.611], [8.884, 2.545, 7.955], [4.571, 6.675, 5.334], [6.017, 2.934, 6.097], [1.333, 4.062, 6.338], [7.113, 1.459, 11.156], [2.167, 7.67, 11.738], [7.112, 2.565, 18.517], [7.7, 7.436, 16.224], [9.097, 10.41, 7.314], [0.629, 3.924, 11.772], [2.568, 8.235, 5.353], [3.594, 2.086, 11.367], [8.727, 3.839, 6.982], [0.244, 10.278, 12.1], [7.088, 1.208, 9.562], [7.56, 3.459, 5.893], [9.516, 5.496, 13.959], [10.188, 4.301, 6.345], [7.098, 3.021, 11.555], [1.618, 2.688, 5.504], [0.97, 7.788, 8.706], [1.698, 6.321, 8.78], [9.979, 0.972, 11.397], [4.386, 8.223, 7.43], [0.036, 2.432, 11.836], [6.209, 0.022, 7.349], [9.891, 0.838, 9.767], [0.701, 8.116, 7.171], [10.209, 9.089, 5.153], [0.61, 4.41, 10.219], [3.494, 3.715, 11.435], [6.171, 10.5, 5.719], [0.667, 1.459, 7.609], [7.472, 5.543, 10.74], [4.933, 4.386, 11.897], [4.179, 7.469, 9.943], [5.818, 1.536, 5.258], [7.659, 10.104, 5.143], [1.819, 3.884, 7.86], [4.148, 8.184, 5.808], [5.887, 1.155, 8.459], [1.2, 8.951, 5.867], [4.926, 4.071, 5.705], [9.696, 1.158, 8.199], [5.078, 9.391, 5.218], [10.236, 5.006, 12.59], [6.334, 4.342, 11.037], [1.77, 10.483, 5.879], [5.759, 2.565, 7.668], [4.281, 7.733, 20.118], [4.369, 2.476, 23.432], [0.369, 9.48, 21.844], [6.815, 4.294, 20.224], [3.636, 9.808, 11.248], [5.452, 9.475, 19.736], [7.035, 7.726, 22.33], [9.769, 6.64, 17.809], [4.372, 5.975, 23.431], [3.226, 0.727, 23.854], [3.318, 3.93, 16.527], [5.668, 7.725, 23.802], [2.0, 2.542, 18.588], [0.371, 5.978, 21.844], [5.62, 9.479, 21.846], [4.353, 4.105, 19.711], [0.416, 4.226, 23.799], [8.145, 2.476, 22.041], [8.148, 5.977, 22.039], [2.846, 4.389, 18.429], [6.781, 7.69, 20.076], [6.842, 9.496, 18.237], [2.636, 7.746, 16.273], [5.483, 6.0, 19.747], [9.334, 9.491, 18.068], [1.495, 0.646, 20.151], [8.476, 4.226, 23.852], [0.154, 6.059, 19.694], [5.617, 2.478, 21.845], [3.228, 7.727, 23.853], [4.478, 1.826, 17.76], [1.527, 7.67, 20.161], [0.366, 2.475, 21.841], [9.621, 2.475, 23.428], [3.225, 4.227, 23.857], [7.018, 5.803, 18.281], [5.667, 4.225, 23.801], [9.624, 9.475, 23.432], [6.755, 0.684, 20.167], [9.62, 5.975, 23.429], [0.419, 0.727, 23.801], [0.273, 2.404, 19.66], [1.784, 4.227, 22.328], [2.898, 9.477, 22.042], [2.815, 0.573, 18.496], [5.62, 5.976, 21.844], [7.992, 9.636, 14.247], [9.431, 7.734, 19.994], [1.454, 4.401, 20.142], [8.478, 0.728, 23.856], [4.371, 9.477, 23.431], [7.034, 0.726, 22.33], [8.383, 4.134, 16.943], [0.089, 9.484, 19.748], [8.082, 7.816, 18.356], [9.777, 2.408, 14.96], [2.895, 2.477, 22.043], [2.898, 5.975, 22.042], [5.432, 2.339, 19.702], [5.668, 0.728, 23.803], [1.784, 0.726, 22.327], [2.945, 7.776, 18.618], [1.51, 9.384, 18.239], [8.146, 9.477, 22.048], [1.786, 7.726, 22.328], [4.232, 0.71, 20.013], [8.477, 7.724, 23.856], [0.418, 7.728, 23.8], [7.034, 4.226, 22.328], [4.076, 9.398, 18.186], [0.657, 6.938, 16.41], [8.138, 0.685, 18.483], [6.662, 2.89, 15.205], [7.898, 4.192, 18.685], [8.59, 8.22, 14.938], [4.542, 9.444, 15.183], [8.309, 2.752, 15.798], [4.253, 1.856, 14.674], [9.94, 1.797, 17.938], [8.177, 4.789, 14.392], [4.185, 6.136, 18.161], [8.008, 1.024, 16.418], [9.059, 7.075, 13.619], [10.45, 8.065, 11.755], [9.482, 4.253, 19.499], [2.295, 1.032, 16.488], [10.283, 8.521, 15.537], [4.793, 6.738, 15.02], [1.624, 6.058, 18.112], [9.462, 0.698, 20.083], [6.146, 0.602, 14.578], [0.018, 0.538, 15.944], [3.598, 2.227, 16.183], [6.371, 5.242, 15.758]]}, "structure_after_r2SCAN": {"cell_angstrom": [10.5, 10.5, 29.0], "elements": "Si O Si O O Si Si O Si O O O O Si O Si O O O O Si O Si O O Si Si Si O O O O Si O O Si O O O Si O O O Si O Si O O O O O O O Si Si O O O O O O O Si Si Si O Si O O Si O O O Hf O O O Hf Hf O Hf O O O O O O O O O O Hf O O O Hf O O O Hf O O O O O Hf O O O Hf O Hf O Hf Hf O Hf O O O O O Hf Hf O Hf Hf O O O Hf O Hf Hf O O Hf O O O Hf O Hf Hf O Ge Ge O Ge O O O O O O La O O O O O O La La Ge La", "tags": "0000110001101111111110100001111010101101010011010100110011100000000011001221112122121221222111111121221122212212212212111222111122122112212221111111111111111111111111", "positions_angstrom": [[4.75, 7.036, 8.49], [2.42, 5.132, 5.745], [0.911, 1.338, 6.01], [9.968, 1.146, 5.24], [8.392, 0.813, 11.862], [7.09, 5.472, 9.069], [4.015, 5.354, 6.122], [6.361, 6.863, 8.7], [9.177, 10.267, 5.674], [10.133, 7.721, 9.583], [5.77, 0.678, 11.754], [8.077, 5.046, 7.843], [2.164, 3.968, 12.315], [4.316, 0.703, 10.916], [5.978, 4.3, 9.424], [3.844, 7.483, 15.239], [3.206, 4.392, 9.991], [-0.057, 5.218, 14.971], [4.576, 0.791, 9.322], [2.017, 8.852, 9.375], [1.853, 4.77, 9.19], [4.184, 5.686, 7.731], [3.0, 8.412, 10.612], [8.884, 2.545, 7.955], [4.571, 6.675, 5.334], [6.017, 2.934, 6.097], [1.333, 4.062, 6.338], [7.114, 1.43, 11.147], [2.16, 7.638, 11.73], [6.978, 2.074, 18.385], [7.538, 7.026, 16.084], [9.097, 10.41, 7.314], [0.649, 3.782, 11.699], [2.568, 8.235, 5.353], [3.626, 2.092, 11.35], [8.727, 3.839, 6.982], [0.161, 10.114, 12.095], [7.089, 1.198, 9.553], [7.56, 3.459, 5.893], [9.313, 5.172, 13.783], [10.188, 4.301, 6.345], [7.079, 2.991, 11.521], [1.618, 2.688, 5.504], [0.97, 7.788, 8.706], [1.698, 6.319, 8.799], [9.972, 0.85, 11.379], [4.386, 8.223, 7.43], [0.155, 2.263, 11.787], [6.209, 0.022, 7.349], [9.878, 0.775, 9.751], [0.701, 8.116, 7.171], [10.209, 9.089, 5.153], [0.632, 4.308, 10.166], [3.507, 3.716, 11.422], [6.171, 10.5, 5.719], [0.667, 1.459, 7.609], [7.478, 5.518, 10.726], [4.943, 4.386, 11.896], [4.174, 7.472, 9.942], [5.818, 1.536, 5.258], [7.659, 10.104, 5.143], [1.819, 3.884, 7.86], [4.148, 8.184, 5.808], [5.887, 1.155, 8.459], [1.2, 8.951, 5.867], [4.926, 4.071, 5.705], [9.696, 1.158, 8.199], [5.078, 9.391, 5.218], [10.129, 4.784, 12.45], [6.336, 4.324, 11.019], [1.77, 10.483, 5.879], [5.759, 2.565, 7.668], [4.136, 7.231, 19.975], [4.228, 1.972, 23.287], [0.228, 8.976, 21.699], [6.686, 3.809, 20.079], [3.61, 9.808, 11.25], [5.303, 8.979, 19.592], [6.894, 7.222, 22.184], [9.616, 6.158, 17.678], [4.231, 5.471, 23.286], [3.085, 0.223, 23.709], [3.115, 3.434, 16.391], [5.527, 7.221, 23.657], [1.877, 2.042, 18.48], [0.23, 5.474, 21.699], [5.478, 8.975, 21.701], [4.221, 3.602, 19.563], [0.275, 3.722, 23.654], [8.004, 1.972, 21.896], [8.007, 5.473, 21.894], [2.697, 3.9, 18.297], [6.638, 7.187, 19.932], [6.694, 9.007, 18.109], [2.49, 7.238, 16.093], [5.346, 5.496, 19.6], [9.187, 8.998, 17.944], [1.357, 0.135, 20.007], [8.334, 3.722, 23.707], [0.009, 5.567, 19.548], [5.476, 1.974, 21.7], [3.086, 7.223, 23.708], [4.344, 1.338, 17.611], [1.389, 7.168, 20.018], [0.225, 1.971, 21.696], [9.48, 1.971, 23.284], [3.084, 3.723, 23.712], [6.87, 5.31, 18.122], [5.526, 3.721, 23.656], [9.483, 8.971, 23.287], [6.612, 0.187, 20.03], [9.479, 5.471, 23.284], [0.278, 0.223, 23.656], [0.136, 1.91, 19.51], [1.643, 3.723, 22.183], [2.756, 8.973, 21.897], [2.67, 0.066, 18.353], [5.479, 5.472, 21.699], [7.945, 9.286, 14.128], [9.285, 7.236, 19.868], [1.313, 3.912, 20.001], [8.337, 0.224, 23.711], [4.23, 8.973, 23.286], [6.893, 0.222, 22.186], [8.243, 3.642, 16.778], [-0.051, 8.985, 19.605], [7.936, 7.328, 18.219], [9.595, 1.935, 14.804], [2.754, 1.973, 21.898], [2.757, 5.471, 21.897], [5.291, 1.842, 19.556], [5.526, 0.224, 23.658], [1.643, 0.222, 22.182], [2.808, 7.275, 18.474], [1.366, 8.876, 18.096], [8.005, 8.973, 21.903], [1.645, 7.222, 22.183], [4.092, 0.217, 19.867], [8.336, 7.22, 23.71], [0.277, 7.224, 23.655], [6.892, 3.722, 22.183], [3.933, 8.9, 18.052], [0.5, 6.472, 16.285], [7.999, 0.179, 18.36], [6.534, 2.418, 15.029], [7.755, 3.708, 18.52], [8.444, 7.833, 14.83], [4.404, 8.902, 14.976], [8.148, 2.232, 15.686], [4.093, 1.391, 14.539], [9.821, 1.286, 17.798], [7.957, 4.458, 14.13], [4.036, 5.628, 18.029], [7.842, 0.541, 16.313], [8.896, 6.758, 13.471], [10.401, 7.896, 11.753], [9.342, 3.758, 19.338], [2.149, 0.541, 16.367], [10.142, 8.075, 15.436], [4.588, 6.19, 14.793], [1.474, 5.561, 17.967], [9.323, 0.208, 19.954], [5.978, 0.129, 14.429], [-0.115, 0.08, 15.761], [3.441, 1.745, 16.054], [6.223, 4.764, 15.552]]}, "run_times": ["melt and quench of 2 cells with the learned potential PET-MAD, 64 runs (166 atoms): 2,904 to 7,029 s each on 4 vCPUs (AMD EPYC, Intel Xeon).", "r²SCAN relaxation, 128 runs (166 atoms): 100 to 1,535 s each on 16 vCPUs (AMD EPYC, Intel Xeon).", "HSE06 single point, 4 runs (166 atoms): 404 to 807 s each on 16 vCPUs (AMD EPYC, Intel Xeon)."]}